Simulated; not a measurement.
{"case": "Sb in place of Ge at the interface of Y₃Ge₅(0001) on Ge(111)", "method": "The results below are calculated by density functional theory, and not measured. Each follows the name of its functional. The learned potential PET-MAD relaxed 185 starting structures. From its lowest, undistorted sites and displacements of the best, r²SCAN in our DFT code (PAW, 500 eV, Gaussian smearing of 0.1 eV) relaxed 21 to 0.02 eV/Å on a shifted 3×2 k-mesh, and gave the listed sites' values on 6×4. The slab has a dipole correction. Its two ends are held, at the distance that PET-MAD's relaxation or else the clean cell gave, unless r²SCAN's stress across it was over 0.3 GPa and so reset that. HSE06, also in our DFT code, ran on the whole cell at r²SCAN's structures. Its value is its difference from r²SCAN on 2×1, added to r²SCAN's. Taking that on 2×1 with another shift instead moves the energies and shifts that are given by up to 0.07 eV. For 4 of HSE06's sites our DFT code warned that a state with a gap or unpaired electrons might lie lower, which wasn't pursued. Band edges are the bulk crystal's in the same functional, placed in the cell by the potential at its atoms. A site has spin only where a moment is given. Nothing has spin–orbit coupling.", "check_against_measurements": "This method failed its check against measurements: r²SCAN missed 14 segregation and partition energies at silicides and germanides by 0.46 eV (root mean square), against 0.28 eV for guessing zero, though nearly all of those rest on one study each and about half weren't at equilibrium. Its shifts at the lowest site missed 22 measured changes in the effective barrier, mostly at unknown densities of dopant, by 0.26 eV, against 0.29 eV for guessing no change, and had the right sign for only 11 of the 15 that were 0.1 eV or more. No measurement tested the segregation energy from the semiconductor's interior, which site is lowest, the barriers themselves, or any value in HSE06 or at the lower density.", "numerical_checks": "In 24 cases at contacts, r²SCAN single points in VASP came within 0.08 eV of our DFT code's for one segregation energy each and any shift, and a finer k-mesh moved those by up to 0.04 eV. A longer search found no lower site for that energy but for a form of Se in Si that only a dense sheet can take. A slab thinner by a fifth moved four dopants' energies at one contact by up to 0.07 eV from the semiconductor's interior and 0.13 eV from the metal's.", "limits": "This is one ordered interface at 0 K, with one dopant atom in each cell. It has no steps, dislocations, vacancies, clusters or second phases, which can dominate a real sample, and nothing tests whether so much of the dopant would dissolve.", "interface": "Calculated figures here are r²SCAN's, unless another method is named. Y₃Ge₅ (AlB₂ type with ordered vacancies, space group P-62m, with a = 6.90 and c = 4.17 Å before straining) is laid with its (0001) face on Ge(111), and its [−1 0 1 0] direction along the semiconductor's [1 0 −1]. The semiconductor has r²SCAN's own lattice, and the contact is strained to fit it, by +0.8% both along that direction and across it. This orientation was picked because it fits a small cell, and needn't be the one in which a real film grows. The Ge ends in a plane of 6 Ge. The next plane has 6 Y, and the one over it 10 Ge. The bonds from the semiconductor to the contact, up to 1.2 times the sum of the covalent radii, are 24 Ge–Y of 3.06 to 3.13 Å. The slab has 30 Å of the semiconductor under 14 Å of the contact. The contact's far face is held on the strained crystal's sites, and is bare. Hydrogen closes every bond of the semiconductor's far face. In r²SCAN the Fermi level lies in or close to the conduction band, so carriers bend the bands, by 0.07 eV between a depth of 8 Å and where the barrier is read. The learned potential PET-MAD searched over where each crystal ends and how the two lie, with single atoms of Y and Ge added or removed, and r²SCAN relaxed 10 of its lowest structures. The lowest of those was taken. Short anneals with that potential then found no lower arrangement of the same atoms. The search may have missed a lower structure, and kept only abrupt ones, so any mixing or further reaction of the two crystals is left out. The structure wasn't compared with a measured one.", "definitions": "The segregation energy is that of the cell with Sb on the lowest site found at the interface, less that with it on the lowest found in one side's interior, both in place of Ge. It is negative where the dopant prefers the interface, which reaches from about 4.7 Å under the boundary to 4.1 Å over it. The boundary is the height at which Ge, below, meets Y₃Ge₅. The energies in sites count from that lowest site at the interface. Every cell is neutral and has one dopant, so in an interior too the dopants form a sheet. Its carriers can pass to the other side, 1 to 2 nm away, so that reference isn't a bulk crystal's at a set Fermi level. The shift is the doped cell's barrier for electrons less the clean cell's, from the electrostatic potential at the deep atoms of each side, so that it includes any band bending in the first 1 to 2 nm. The barrier for holes changes by as much the other way. A barrier lies between the Fermi level and a band edge of bulk Ge, and is negative where the Fermi level is in that band. Sb was also tried in place of Y or as an interstitial, with DFT only where the potential put that near the lowest. Sites that replace different atoms are compared at the chemical potentials that the crystals Ge and Y₃Ge₅ set.", "warnings": ["HSE06 had a coarse k-mesh here, on which other contacts' shifts were up to about 0.1 eV off.", "There is no value at a lower density, so how far the results are from a lone dopant's is untested.", "Some of these results are doubtful; see the notes after them."], "dopant_density_in_1e14_per_cm2": 1.2, "segregation_energy_eV": {"from the interior of Ge": {"r2SCAN": -0.83, "HSE06": -0.92}, "from the interior of Y₃Ge₅": {"r2SCAN": 0.04, "HSE06": 0.04}}, "electron_barrier_shift_eV": {"r2SCAN": -0.01, "HSE06": -0.01}, "lowest_site_at_the_interface": {"relaxed_in": "r2SCAN", "place": "the second atomic layer of Y₃Ge₅", "sort": "in place of Ge", "height_over_the_boundary_A": 3.1, "neighbours": "4 Ge at 2.77 to 3.14 Å and 6 Y at 3.03 to 3.55 Å", "replaces_atom": 129}, "partition_energy_eV": {"inside Y₃Ge₅ less inside Ge": {"r2SCAN": -0.87, "HSE06": -0.96}}, "barriers_eV": {"r2SCAN": {"clean": {"for electrons": -0.07, "for holes": 0.43}, "doped": {"for electrons": -0.08, "for holes": 0.44}}, "HSE06": {"clean": {"for electrons": 0.11, "for holes": 0.64}, "doped": {"for electrons": 0.1, "for holes": 0.65}}}, "sites": [{"relaxed_in": "r2SCAN", "place": "the interior of Ge", "sort": "in place of Ge", "height_over_the_boundary_A": -15.1, "neighbours": "4 Ge at 2.64 Å", "replaces_atom": 47, "counts_as_the_interface": false, "energy_eV": {"r2SCAN": 0.83, "HSE06": 0.92}, "raises_the_upper_ends_levels_against_the_lowers_by_eV": {"r2SCAN": 0.23}}, {"relaxed_in": "r2SCAN", "place": "the sixth atomic layer of Ge", "sort": "in place of Ge", "height_over_the_boundary_A": -8.5, "neighbours": "4 Ge at 2.64 Å", "replaces_atom": 51, "counts_as_the_interface": false, "energy_eV": {"r2SCAN": 0.76}, "raises_the_upper_ends_levels_against_the_lowers_by_eV": {"r2SCAN": 0.16}}, {"relaxed_in": "r2SCAN", "place": "the third atomic layer of Ge", "sort": "in place of Ge", "height_over_the_boundary_A": -4.5, "neighbours": "4 Ge at 2.63 Å", "replaces_atom": 104, "counts_as_the_interface": true, "energy_eV": {"r2SCAN": 0.71, "HSE06": 0.76}, "electron_barrier_shift_eV": {"r2SCAN": -0.13, "HSE06": -0.17}}, {"relaxed_in": "r2SCAN", "place": "the second atomic layer of Ge", "sort": "in place of Ge", "height_over_the_boundary_A": -2.1, "neighbours": "4 Ge at 2.64 to 2.73 Å and 1 Y at 3.19 Å", "replaces_atom": 105, "counts_as_the_interface": true, "energy_eV": {"r2SCAN": 0.45}, "electron_barrier_shift_eV": {"r2SCAN": -0.06}}, {"relaxed_in": "r2SCAN", "place": "the second atomic layer of Y₃Ge₅", "sort": "in place of Ge", "height_over_the_boundary_A": 3.1, "neighbours": "4 Ge at 2.77 to 3.14 Å and 6 Y at 3.03 to 3.55 Å", "replaces_atom": 129, "counts_as_the_interface": true, "energy_eV": {"r2SCAN": 0.0, "HSE06": 0.0}, "electron_barrier_shift_eV": {"r2SCAN": -0.01, "HSE06": -0.01}}, {"relaxed_in": "r2SCAN", "place": "the interior of Y₃Ge₅", "sort": "in place of Ge", "height_over_the_boundary_A": 7.2, "neighbours": "4 Ge at 2.81 to 3.10 Å and 6 Y at 3.07 to 3.54 Å", "replaces_atom": 149, "counts_as_the_interface": false, "energy_eV": {"r2SCAN": -0.04, "HSE06": -0.04}}], "change_in_an_electrons_potential_energy": {"about": "In r²SCAN, with the dopant on that lowest site: the median over the other atoms in slices of 4 Å, against the deep atoms of Ge.", "height_over_the_boundary_A": [-30, -25, -21, -18, -15, -10, -6, -2, 2, 6, 11, 15], "eV": [0.0, 0.0, 0.0, 0.0, 0.0, 0.0, 0.0, -0.01, -0.05, 0.01, 0.01, 0.01]}, "structures": {"about": "Cartesian positions in Å, both relaxed in r²SCAN. The doped one has the lowest site at the interface, and began from PET-MAD's relaxed structure. Atoms count from 1.", "cell": [[0.0, 6.9508, 0.0], [-12.0391, 0.0, 0.0], [0.0, 0.0, 61.5043]], "boundary_z": 39.49, "held_atoms": [1, 2, 7, 8, 13, 14, 19, 20, 25, 26, 31, 32, 37, 38, 39, 40, 41, 42, 162, 163, 164, 165, 166, 167, 168, 169, 183, 184, 185, 186, 187, 188, 189, 190], "clean": ["Ge -2.019 3.487 8.042", "Ge -0.012 4.645 8.822", "Ge -0.011 4.647 11.269", "Ge -10.044 5.804 12.087", "Ge -10.043 5.805 14.542", "Ge -8.036 0.012 15.361", "Ge -4.025 0.011 8.042", "Ge -2.019 1.170 8.822", "Ge -2.018 1.171 11.269", "Ge -0.011 2.329 12.088", "Ge -0.011 2.330 14.542", "Ge -10.043 3.487 15.361", "Ge -10.045 3.486 8.041", "Ge -8.038 4.645 8.821", "Ge -8.037 4.647 11.268", "Ge -6.031 5.804 12.087", "Ge -6.030 5.805 14.542", "Ge -4.023 0.012 15.361", "Ge -0.012 0.011 8.042", "Ge -10.045 1.170 8.822", "Ge -10.044 1.171 11.269", "Ge -8.037 2.329 12.087", "Ge -8.037 2.330 14.542", "Ge -6.030 3.487 15.361", "Ge -6.032 3.486 8.041", "Ge -4.025 4.645 8.822", "Ge -4.024 4.647 11.269", "Ge -2.018 5.804 12.087", "Ge -2.017 5.805 14.542", "Ge -0.010 0.012 15.361", "Ge -8.038 0.011 8.042", "Ge -6.032 1.170 8.822", "Ge -6.031 1.171 11.269", "Ge -4.024 2.329 12.087", "Ge -4.024 2.330 14.542", "Ge -2.017 3.487 15.361", "H -2.018 3.486 6.501", "H -4.025 0.011 6.501", "H -10.046 3.486 6.500", "H -0.013 0.011 6.501", "H -6.032 3.487 6.500", "H -8.039 0.012 6.500", "Ge -8.036 0.013 17.817", "Ge -6.029 1.171 18.636", "Ge -6.028 1.172 21.093", "Ge -4.022 2.329 21.912", "Ge -4.021 2.330 24.369", "Ge -2.014 3.488 25.188", "Ge -2.014 3.489 27.646", "Ge -0.007 4.646 28.465", "Ge -0.006 4.646 30.922", "Ge -10.038 5.805 31.739", "Ge -10.042 3.489 17.817", "Ge -8.036 4.646 18.636", "Ge -8.035 4.647 21.093", "Ge -6.028 5.805 21.912", "Ge -6.027 5.806 24.369", "Ge -4.021 0.013 25.188", "Ge -4.020 0.013 27.646", "Ge -2.013 1.171 28.465", "Ge -2.012 1.171 30.922", "Ge -0.006 2.329 31.743", "Ge -4.023 0.013 17.817", "Ge -2.016 1.171 18.636", "Ge -2.015 1.172 21.093", "Ge -0.009 2.329 21.912", "Ge -0.008 2.330 24.369", "Ge -10.040 3.488 25.188", "Ge -10.039 3.489 27.646", "Ge -8.032 4.646 28.465", "Ge -8.031 4.646 30.922", "Ge -6.026 5.805 31.743", "Ge -6.029 3.489 17.817", "Ge -4.023 4.646 18.636", "Ge -4.022 4.647 21.093", "Ge -2.015 5.805 21.912", "Ge -2.014 5.806 24.369", "Ge -0.007 0.012 25.189", "Ge -0.006 0.013 27.646", "Ge -10.039 1.171 28.466", "Ge -10.038 1.173 30.923", "Ge -8.031 2.329 31.743", "Ge -0.010 0.013 17.817", "Ge -10.042 1.171 18.636", "Ge -10.041 1.172 21.093", "Ge -8.035 2.329 21.912", "Ge -8.034 2.330 24.369", "Ge -6.027 3.488 25.188", "Ge -6.026 3.489 27.646", "Ge -4.020 4.647 28.466", "Ge -4.019 4.648 30.923", "Ge -2.011 5.805 31.743", "Ge -2.016 3.489 17.817", "Ge -0.009 4.646 18.636", "Ge -0.009 4.647 21.093", "Ge -10.041 5.805 21.912", "Ge -10.040 5.806 24.369", "Ge -8.034 0.012 25.188", "Ge -8.033 0.013 27.646", "Ge -6.027 1.171 28.465", "Ge -6.026 1.171 30.922", "Ge -4.019 2.329 31.739", "Ge -10.037 5.803 34.195", "Ge -8.034 0.009 35.009", "Ge -8.034 0.021 37.454", "Ge -6.016 1.178 38.445", "Ge -0.005 2.328 34.203", "Ge -10.037 3.488 35.007", "Ge -10.036 3.494 37.451", "Ge -8.037 4.654 38.445", "Ge -6.025 5.803 34.203", "Ge -4.018 0.012 35.007", "Ge -4.017 0.019 37.451", "Ge -2.018 1.178 38.445", "Ge -8.030 2.328 34.203", "Ge -6.021 3.484 35.009", "Ge -6.019 3.496 37.454", "Ge -4.017 4.651 38.461", "Ge -2.011 5.803 34.203", "Ge -0.001 0.009 35.009", "Ge 0.001 0.021 37.454", "Ge -10.036 1.176 38.461", "Ge -4.018 2.328 34.195", "Ge -2.015 3.484 35.009", "Ge -2.014 3.496 37.454", "Ge -12.035 4.654 38.445", "Y -0.079 0.031 40.524", "Y -10.035 3.431 40.527", "Ge -5.621 1.409 42.595", "Ge -2.410 1.409 42.595", "Ge -10.035 0.550 42.582", "Ge -12.002 2.297 42.483", "Ge -8.068 2.297 42.483", "Y -7.878 0.076 44.629", "Y -0.152 0.076 44.629", "Y -10.034 3.343 44.628", "Y -1.933 3.506 40.523", "Y -6.098 3.506 40.523", "Y -4.016 6.907 40.527", "Ge -11.640 4.885 42.595", "Ge -8.430 4.885 42.595", "Ge -4.015 4.024 42.582", "Ge -5.982 5.772 42.483", "Ge -2.049 5.772 42.483", "Y -1.859 3.551 44.629", "Y -6.171 3.551 44.629", "Y -4.015 6.819 44.628", "Y -7.953 0.031 40.524", "Ge -5.645 1.412 46.711", "Ge -2.384 1.412 46.710", "Ge -10.034 0.480 46.712", "Ge -11.990 2.281 46.697", "Ge -8.077 2.281 46.696", "Y -7.895 0.074 48.783", "Y -0.132 0.074 48.783", "Y -10.033 3.360 48.779", "Ge -5.605 1.419 50.866", "Ge -2.421 1.419 50.866", "Ge -10.033 0.635 50.870", "Ge -12.027 2.309 50.878", "Ge -8.039 2.309 50.878", "Y -7.884 0.087 52.929", "Y -0.142 0.087 52.929", "Y -10.032 3.316 52.929", "Ge -5.566 1.425 55.004", "Ge -2.459 1.425 55.004", "Ge -10.032 0.640 55.004", "Ge 0.000 2.321 55.004", "Ge -8.026 2.321 55.004", "Ge -11.664 4.888 46.710", "Ge -8.403 4.888 46.710", "Ge -4.014 3.955 46.712", "Ge -5.971 5.756 46.697", "Ge -2.058 5.756 46.697", "Y -1.876 3.549 48.783", "Y -6.152 3.549 48.783", "Y -4.014 6.836 48.779", "Ge -11.625 4.894 50.866", "Ge -8.441 4.894 50.866", "Ge -4.013 4.111 50.870", "Ge -6.007 5.784 50.878", "Ge -2.019 5.784 50.878", "Y -1.864 3.562 52.929", "Y -6.161 3.562 52.929", "Y -4.013 6.791 52.929", "Ge -11.586 4.900 55.004", "Ge -8.479 4.900 55.004", "Ge -4.013 4.115 55.004", "Ge -6.019 5.797 55.004", "Ge -2.006 5.797 55.004"], "doped": ["Ge -2.019 3.487 7.971", "Ge -0.012 4.645 8.751", "Ge -0.012 4.648 11.200", "Ge -10.044 5.805 12.020", "Ge -10.044 5.807 14.477", "Ge -8.037 0.013 15.298", "Ge -4.025 0.011 7.971", "Ge -2.019 1.170 8.751", "Ge -2.018 1.172 11.200", "Ge -0.012 2.330 12.021", "Ge -0.011 2.331 14.477", "Ge -10.044 3.489 15.298", "Ge -10.045 3.486 7.970", "Ge -8.038 4.645 8.750", "Ge -8.038 4.648 11.199", "Ge -6.031 5.805 12.020", "Ge -6.031 5.807 14.477", "Ge -4.024 0.013 15.298", "Ge -0.012 0.011 7.971", "Ge -10.045 1.170 8.751", "Ge -10.045 1.172 11.200", "Ge -8.038 2.330 12.020", "Ge -8.037 2.331 14.477", "Ge -6.031 3.489 15.298", "Ge -6.032 3.486 7.970", "Ge -4.025 4.645 8.751", "Ge -4.025 4.648 11.200", "Ge -2.018 5.805 12.021", "Ge -2.018 5.807 14.477", "Ge -0.011 0.013 15.298", "Ge -8.038 0.011 7.971", "Ge -6.032 1.170 8.750", "Ge -6.031 1.172 11.199", "Ge -4.025 2.330 12.021", "Ge -4.024 2.331 14.477", "Ge -2.018 3.489 15.298", "H -2.018 3.486 6.430", "H -4.025 0.011 6.430", "H -10.046 3.486 6.429", "H -0.013 0.011 6.430", "H -6.032 3.487 6.429", "H -8.039 0.012 6.429", "Ge -8.037 0.015 17.756", "Ge -6.030 1.173 18.577", "Ge -6.030 1.174 21.036", "Ge -4.023 2.332 21.857", "Ge -4.023 2.333 24.316", "Ge -2.017 3.491 25.137", "Ge -2.016 3.492 27.597", "Ge -0.010 4.650 28.417", "Ge -0.009 4.651 30.877", "Ge -10.041 5.809 31.694", "Ge -10.043 3.490 17.756", "Ge -8.037 4.648 18.577", "Ge -8.037 4.650 21.036", "Ge -6.030 5.807 21.857", "Ge -6.029 5.809 24.316", "Ge -4.023 0.016 25.137", "Ge -4.023 0.017 27.596", "Ge -2.016 1.174 28.417", "Ge -2.016 1.174 30.877", "Ge -0.010 2.333 31.697", "Ge -4.024 0.015 17.756", "Ge -2.017 1.173 18.577", "Ge -2.017 1.174 21.036", "Ge -0.010 2.332 21.857", "Ge -0.010 2.333 24.316", "Ge -10.043 3.491 25.137", "Ge -10.042 3.492 27.596", "Ge -8.035 4.650 28.416", "Ge -8.034 4.651 30.875", "Ge -6.029 5.808 31.698", "Ge -6.030 3.490 17.756", "Ge -4.024 4.648 18.577", "Ge -4.023 4.650 21.036", "Ge -2.017 5.807 21.857", "Ge -2.016 5.809 24.316", "Ge -0.010 0.015 25.137", "Ge -0.010 0.017 27.596", "Ge -10.042 1.175 28.416", "Ge -10.042 1.176 30.875", "Ge -8.035 2.333 31.695", "Ge -0.011 0.015 17.756", "Ge -10.043 1.173 18.577", "Ge -10.043 1.174 21.036", "Ge -8.036 2.332 21.857", "Ge -8.036 2.333 24.316", "Ge -6.029 3.491 25.137", "Ge -6.028 3.492 27.596", "Ge -4.022 4.650 28.418", "Ge -4.022 4.652 30.877", "Ge -2.015 5.808 31.700", "Ge -2.017 3.490 17.756", "Ge -0.011 4.648 18.577", "Ge -0.010 4.650 21.036", "Ge -10.043 5.807 21.857", "Ge -10.043 5.809 24.316", "Ge -8.036 0.016 25.137", "Ge -8.036 0.017 27.595", "Ge -6.029 1.174 28.417", "Ge -6.029 1.175 30.876", "Ge -4.022 2.333 31.695", "Ge -10.040 5.809 34.153", "Ge -8.036 0.016 34.966", "Ge -8.030 0.034 37.414", "Ge -6.011 1.178 38.427", "Ge -0.009 2.331 34.157", "Ge -10.042 3.492 34.962", "Ge -10.051 3.495 37.406", "Ge -8.059 4.672 38.397", "Ge -6.028 5.809 34.159", "Ge -4.021 0.016 34.966", "Ge -4.020 0.018 37.411", "Ge -2.019 1.173 38.412", "Ge -8.035 2.333 34.154", "Ge -6.028 3.489 34.963", "Ge -6.036 3.491 37.409", "Ge -4.020 4.638 38.396", "Ge -2.013 5.806 34.161", "Ge -0.004 0.013 34.967", "Ge -0.008 0.021 37.413", "Ge -10.042 1.173 38.416", "Ge -4.022 2.332 34.153", "Ge -2.017 3.486 34.968", "Ge -2.013 3.488 37.416", "Ge -12.046 4.659 38.412", "Y -0.048 0.039 40.489", "Y -10.067 3.458 40.464", "Sb -5.486 1.467 42.562", "Ge -2.350 1.394 42.581", "Ge -10.041 0.625 42.572", "Ge -11.994 2.334 42.456", "Ge -8.144 2.391 42.460", "Y -7.893 0.082 44.624", "Y -0.142 0.087 44.626", "Y -10.046 3.346 44.631", "Y -1.953 3.499 40.499", "Y -6.117 3.568 40.449", "Y -3.959 6.838 40.474", "Ge -11.605 4.911 42.581", "Ge -8.597 4.952 42.562", "Ge -4.007 4.182 42.575", "Ge -6.064 5.710 42.468", "Ge -1.992 5.795 42.457", "Y -1.860 3.546 44.620", "Y -6.213 3.606 44.649", "Y -3.970 6.749 44.646", "Y -7.995 0.050 40.491", "Ge -5.609 1.423 46.688", "Ge -2.412 1.410 46.708", "Ge -10.038 0.526 46.709", "Ge -12.001 2.298 46.689", "Ge -8.070 2.295 46.701", "Y -7.896 0.076 48.777", "Y -0.133 0.077 48.781", "Y -10.034 3.356 48.776", "Ge -5.605 1.418 50.860", "Ge -2.424 1.417 50.866", "Ge -10.031 0.635 50.869", "Ge -12.029 2.309 50.876", "Ge -8.038 2.309 50.879", "Y -7.884 0.087 52.930", "Y -0.142 0.087 52.930", "Y -10.032 3.316 52.930", "Ge -5.566 1.425 55.004", "Ge -2.459 1.425 55.004", "Ge -10.032 0.640 55.004", "Ge 0.000 2.321 55.004", "Ge -8.026 2.321 55.004", "Ge -11.618 4.901 46.716", "Ge -8.426 4.891 46.704", "Ge -4.014 3.993 46.714", "Ge -5.977 5.786 46.706", "Ge -2.032 5.757 46.693", "Y -1.874 3.544 48.781", "Y -6.153 3.549 48.776", "Y -4.008 6.827 48.773", "Ge -11.624 4.893 50.867", "Ge -8.443 4.897 50.863", "Ge -4.015 4.110 50.868", "Ge -6.008 5.785 50.878", "Ge -2.018 5.785 50.874", "Y -1.864 3.562 52.930", "Y -6.161 3.562 52.930", "Y -4.013 6.791 52.930", "Ge -11.586 4.900 55.004", "Ge -8.479 4.900 55.004", "Ge -4.013 4.115 55.004", "Ge -6.019 5.797 55.004", "Ge -2.006 5.797 55.004"]}, "notes_on_the_results": {"warnings": ["In r²SCAN the Fermi level of the clean and doped cells lies at or past a band edge of Ge. Carriers then limit the shift, which depends on the method's gap and the slab's thickness.", "7 of the relaxed structures had rearranged the cell in a way that also lowers the clean one, and were set aside. So the clean structure isn't the lowest of its composition."]}, "run_times": ["r²SCAN relaxation in our DFT code, 30 runs (190 atoms): 436 to 1,797 s each on 16 vCPUs (AMD EPYC, Intel Xeon).", "search of the dopant's sites with the learned potential PET-MAD (190 atoms): 340 s on 16 vCPUs (Intel Xeon).", "r²SCAN single point in our DFT code, 12 runs (2 to 190 atoms): 5 to 167 s each on 16 vCPUs (AMD EPYC).", "r²SCAN single point in our DFT code, 10 runs (190 atoms): 282 to 1,480 s each on 32 vCPUs (AMD EPYC).", "HSE06 single point in our DFT code, 10 runs (190 atoms): 187 to 335 s each on 32 vCPUs (AMD EPYC, Intel Xeon).", "r²SCAN band edges of a bulk crystal in our DFT code, 2 runs (2 atoms): 6 to 7 s each on 16 vCPUs (AMD EPYC).", "HSE06 band edges of a bulk crystal in our DFT code (2 atoms): 9 s on 16 vCPUs (AMD EPYC)."]}